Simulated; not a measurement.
{"formula": "LiFe2F6", "space_group": "P4_2nm", "property": "a calculation that gave no result", "of": {"calculation": "a switching path"}, "method": {"name": "a switching path, for the crystal as relaxed in r²SCAN+U (U = 2.5 eV on Fe)", "program": "The DFT code for the ground state"}, "notes": ["Those differ slightly, which adds to the error of any difference between the runs, and can by itself fail a check.", "The remaining notes are on the crystal's structure and ground state.", "In our tests on five chlorides and bromides, the gap in r²SCAN with a U was up to 1.5 eV too narrow. We have tested no fluoride, whose gap may be several eV too narrow.", "r²SCAN+U can choose the wrong magnetic order, or give one to a crystal that really has none."], "structure": {"cell": {"a": 4.666, "c": 9.287}, "sites": [["Li", "2a", 0, 0, 0], ["Fe", "2a", 0, 0, 0.3301], ["Fe", "2a", 0, 0, 0.6624], ["F", "4c", 0.1986, 0.1986, 0.5072], ["F", "4c", 0.1952, 0.1952, 0.8222], ["F", "4c", 0.2074, 0.2074, 0.1606]], "relaxed_in": "r²SCAN+U (U = 2.5 eV on Fe)", "starting_structure": "a measured one from the Crystallography Open Database"}, "ground_state": {"method": "r²SCAN+U", "program": "dft", "energy_above_hull_meV_per_atom": 0, "magnetic_order": "antiferromagnetic"}, "notes_on_the_results": {"notes": ["The polarisation would be the change from a reference, a non-polar structure halfway to the reversed crystal, and each one that DFT was given couldn't be relaxed, or changed too far as it relaxed. The search found only far references, which take a large shear, or a shift of over 1.2 Å for some atom or 0.56 Å as a root mean square. A real crystal may well not switch by so long a route."]}, "run_times": {"this_calculation": ["r²SCAN+U relaxation, 3 runs (18 atoms, spin-polarised): from 21 s (90 k-points, 2 steps) to 4.3 min (100 k-points, 25 steps) on 16 vCPUs (AMD EPYC), summing to 7.0 min.", "r²SCAN+U single point (18 atoms, 192 k-points, spin-polarised): 42 s on 16 vCPUs (AMD EPYC).", "r²SCAN+U relaxation, 2 runs (18 atoms, spin-polarised, 2 steps): 2.4 min (90 k-points) and 3.9 min (192 k-points) on 16 vCPUs (AMD EPYC).", "Together these used 3.7 vCPU-hours."]}}